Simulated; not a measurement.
{"formula": "NpCCl", "space_group": "C2/m", "property": "Mössbauer parameters", "of": {"nucleus": "237Np"}, "method": {"name": "r²SCAN+rVV10", "program": "dft", "known_error": "In our tests its isomer shifts missed 6 measured ones by 6 mm/s on average, of a range of 92."}, "notes": ["The parameters are for atoms at rest. They are calculated with harder PAW data than usual. Velocities are for the γ ray of 59.54 keV. The coupling is eQVzz, for the ground level's tabulated quadrupole moment Q of +3886 mb (Stone, IAEA, INDC(NDS)-0833, 2021).", "The isomer shift is against NpAl₂, from the density at the nucleus by a straight line that is fitted to the measured shifts of 6 sites. So few sites, of which only one is in a metal, make the known error itself unsure. The one of Np(VI) was missed by 16 mm/s when it was left out of the fit. We haven't compared this nucleus's calculated couplings with measured ones.", "Spin–orbit coupling is left out, which can move the gradients at and beside Np. In our tests it moved some heavy elements' by next to nothing, and Bi's in Bi₂Se₃ by over half.", "The gradients are those of the magnetic state, whose order, uneven filling of the orbitals or slight distortion can give a site a gradient or an asymmetry that the structure's symmetry forbids.", "The remaining notes are on the crystal's structure and ground state.", "A partly filled 5f shell has several states in r²SCAN, and a calculation can end in one that is up to 0.1 eV per atom above the lowest, with another gap and another ranking of the magnetic orders.", "The ground state's moments on neptunium are the spins alone, without the orbital moments that spin–orbit coupling brings. The real moments on neptunium, and their order, may be quite different, or they may vanish.", "r²SCAN puts the filled 5f levels of neptunium too high and the empty ones too low, so the real gap may be much wider than r²SCAN's.", "With spin–orbit coupling a gap in r²SCAN+rVV10 is usually too narrow, so it needn't be nearer the real one than the gap without.", "r²SCAN+rVV10 can choose the wrong magnetic order, or give one to a crystal that really has none."], "caution": "The crystal's structure or ground state is in some doubt; see the notes after the results.", "structure": {"cell": {"a": 7.268, "b": 3.701, "c": 9.187, "beta": 93.53}, "sites": [["Np", "4i", 0.1501, 0, 0.1551], ["C", "4i", 0.419, 0, 0.0331], ["Cl", "4i", 0.1651, 0, 0.6546]], "relaxed_in": "r²SCAN+rVV10", "starting_structure": "a calculated one from the Alexandria database"}, "values": {"sites": {"Np": {"isomer_shift_mm_per_s": 14, "quadrupole_coupling_mm_per_s": null}}}, "ground_state": {"method": "r²SCAN+rVV10", "program": "dft", "energy_above_hull_meV_per_atom": 0, "magnetic_order": "antiferromagnetic", "kind_of_order_is_decided_in_this_method": false}, "notes_on_the_results": {"notes": ["At Np the calculation gives a quadrupole coupling eQVzz of −32.16 mm/s, from Vzz = −16.4 along a and η = 0.06, with Vzz in 10²¹ V/m².", "No quadrupole coupling is given as a value, since the f shell may be partly filled, and this calculation can't be relied on for which of its orbitals are filled.", "No hyperfine field is given, since at Np it usually comes mostly from the 5f electrons' orbital moment, which needs spin–orbit coupling.", "The remaining notes are on the crystal's structure and ground state.", "Its orders lie further apart than couplings of spins could put them, mostly by their fillings of the 5f orbitals, so the order is in doubt."]}, "run_times": {"this_property": ["r²SCAN+rVV10 single point with electric field gradients (12 atoms, 160 k-points, spin-polarised, 800 eV cutoff): 2.5 min on 16 vCPUs (Intel Xeon)."]}}